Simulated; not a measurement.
{"series": "The ions of LaMe₃₋ₙ(OH)ₙ, in the gas", "what_changes": "the number of Me ligands that OH replaces, n", "about": "These values are gathered from the members' own records, and the series may have further members that aren't given here. A pair of members is compared in the methods that have both. The methods disagree on it if two put it in opposite orders, each by more than any stated margin, and it's otherwise too close to tell if one is within that margin. Signs are counted likewise. A percentage is null where the mean size is within the margin. Agreement between methods doesn't show that they're right.", "quantities": [{"quantity": "the vertical ionisation energy, in eV", "methods_and_checks": ["Single points in PySCF, in a triple-zeta basis with diffuse functions (quadruple zeta for CCSD(T)), on ωB97X-D3(BJ) structures, with a shared spin–orbit shift and, unless the value is vertical, zero-point energy. A member may never have been made. The check that follows covers only the members that are marked as within it. On 24 measured vertical ionisation energies of transition metals' compounds (d⁰ and d¹⁰ halides and oxides, metallocenes and two carbonyls), ωB97M-V is off by a mean of 0.22 eV (2.3%), which passes the limit of 5% that was set beforehand, as do its trends."], "members": [{"member": "LaMe3", "ωB97M-V": 8.21, "PBE0-D3(BJ)": 7.85, "r²SCAN-D4": 7.61, "B2GP-PLYP-D3(BJ)": 8.1, "CCSD(T)": 8.17}, {"member": "LaMe2(OH)", "ωB97M-V": 8.07, "PBE0-D3(BJ)": 7.75, "r²SCAN-D4": 7.52, "B2GP-PLYP-D3(BJ)": 7.89, "CCSD(T)": 8.05}, {"member": "La(OH)3", "ωB97M-V": 10.34, "PBE0-D3(BJ)": 9.66, "r²SCAN-D4": 9.24, "B2GP-PLYP-D3(BJ)": 10.1, "CCSD(T)": 10.41}], "agreement": {"margin": 0.05, "all methods": {"on_each_member's_sign": {"agree": 3, "disagree": 0}, "on_each_pair's_order": {"agree": 3, "disagree": 0}}, "PBE0-D3(BJ) against ωB97M-V": {"on_each_member's_sign": {"agree": 3, "disagree": 0}, "on_each_pair's_order": {"agree": 3, "disagree": 0}, "mean_difference": -0.453, "mean_absolute_difference_as_percent_of_the_mean_size": 5.1, "mean_absolute_difference_in_changes_between_members_as_percent_of_their_mean_size": 15.9}, "r²SCAN-D4 against ωB97M-V": {"on_each_member's_sign": {"agree": 3, "disagree": 0}, "on_each_pair's_order": {"agree": 3, "disagree": 0}, "mean_difference": -0.75, "mean_absolute_difference_as_percent_of_the_mean_size": 8.5, "mean_absolute_difference_in_changes_between_members_as_percent_of_their_mean_size": 24.2}, "B2GP-PLYP-D3(BJ) against ωB97M-V": {"on_each_member's_sign": {"agree": 3, "disagree": 0}, "on_each_pair's_order": {"agree": 3, "disagree": 0}, "mean_difference": -0.177, "mean_absolute_difference_as_percent_of_the_mean_size": 2.0, "mean_absolute_difference_in_changes_between_members_as_percent_of_their_mean_size": 5.7}, "CCSD(T) against ωB97M-V": {"on_each_member's_sign": {"agree": 3, "disagree": 0}, "on_each_pair's_order": {"agree": 3, "disagree": 0}, "mean_difference": 0.00333, "mean_absolute_difference_as_percent_of_the_mean_size": 0.5, "mean_absolute_difference_in_changes_between_members_as_percent_of_their_mean_size": 4.8}}}, {"quantity": "the adiabatic ionisation energy, in eV", "methods_and_checks": ["Single points in PySCF, in a triple-zeta basis with diffuse functions (quadruple zeta for CCSD(T)), on ωB97X-D3(BJ) structures, with a shared spin–orbit shift and, unless the value is vertical, zero-point energy. A member may never have been made. Each ion has the lowest form that any start reached. Other isomers weren't searched for, and may lie lower. The check that follows covers only the members that are marked as within it. On 23 measured adiabatic ionisation energies of transition metals' compounds (small oxides, carbonyls, Cp compounds and three monofluorides), ωB97M-V is off by a mean of 0.22 eV (2.9%), which passes the limit of 5% that was set beforehand, as do its trends."], "members": [{"member": "LaMe3", "ωB97M-V": 7.32, "PBE0-D3(BJ)": 7.22, "r²SCAN-D4": 7.09, "B2GP-PLYP-D3(BJ)": 7.23, "CCSD(T)": 7.3}, {"member": "LaMe2(OH)", "ωB97M-V": 7.15, "PBE0-D3(BJ)": 7.06, "r²SCAN-D4": 6.91, "B2GP-PLYP-D3(BJ)": 7.07, "CCSD(T)": 7.13}, {"member": "La(OH)3", "ωB97M-V": 9.18, "PBE0-D3(BJ)": 8.95, "r²SCAN-D4": 8.77, "B2GP-PLYP-D3(BJ)": 9.25, "CCSD(T)": 9.34}], "agreement": {"margin": 0.05, "all methods": {"on_each_member's_sign": {"agree": 3, "disagree": 0}, "on_each_pair's_order": {"agree": 3, "disagree": 0}}, "PBE0-D3(BJ) against ωB97M-V": {"on_each_member's_sign": {"agree": 3, "disagree": 0}, "on_each_pair's_order": {"agree": 3, "disagree": 0}, "mean_difference": -0.14, "mean_absolute_difference_as_percent_of_the_mean_size": 1.8, "mean_absolute_difference_in_changes_between_members_as_percent_of_their_mean_size": 6.9}, "r²SCAN-D4 against ωB97M-V": {"on_each_member's_sign": {"agree": 3, "disagree": 0}, "on_each_pair's_order": {"agree": 3, "disagree": 0}, "mean_difference": -0.293, "mean_absolute_difference_as_percent_of_the_mean_size": 3.7, "mean_absolute_difference_in_changes_between_members_as_percent_of_their_mean_size": 8.9}, "B2GP-PLYP-D3(BJ) against ωB97M-V": {"on_each_member's_sign": {"agree": 3, "disagree": 0}, "on_each_pair's_order": {"agree": 3, "disagree": 0}, "mean_difference": -0.0333, "mean_absolute_difference_as_percent_of_the_mean_size": 1.0, "mean_absolute_difference_in_changes_between_members_as_percent_of_their_mean_size": 7.9}, "CCSD(T) against ωB97M-V": {"on_each_member's_sign": {"agree": 3, "disagree": 0}, "on_each_pair's_order": {"agree": 3, "disagree": 0}, "mean_difference": 0.04, "mean_absolute_difference_as_percent_of_the_mean_size": 0.8, "mean_absolute_difference_in_changes_between_members_as_percent_of_their_mean_size": 8.9}}}, {"quantity": "the adiabatic electron affinity, in eV", "methods_and_checks": ["Single points in PySCF, in a triple-zeta basis with diffuse functions (quadruple zeta for CCSD(T)), on ωB97X-D3(BJ) structures, with a shared spin–orbit shift and, unless the value is vertical, zero-point energy. A member may never have been made. Each ion has the lowest form that any start reached. Other isomers weren't searched for, and may lie lower. The check that follows covers only the members that are marked as within it. On 36 measured adiabatic electron affinities of transition metals' compounds (mostly oxides and carbonyls, with only two halides), ωB97M-V is off by a mean of 0.20 eV (9.8%), which passes the limit of 12% that was set beforehand, as do its trends."], "members": [{"member": "LaMe3", "ωB97M-V": 0.58, "PBE0-D3(BJ)": 0.69, "r²SCAN-D4": 0.7, "B2GP-PLYP-D3(BJ)": 0.69, "CCSD(T)": 0.75}, {"member": "LaMe2(OH)", "ωB97M-V": 0.48, "PBE0-D3(BJ)": 0.61, "r²SCAN-D4": 0.61, "B2GP-PLYP-D3(BJ)": 0.61, "CCSD(T)": 0.66}, {"member": "La(OH)3", "ωB97M-V": 0.17, "PBE0-D3(BJ)": 0.33, "r²SCAN-D4": 0.33, "B2GP-PLYP-D3(BJ)": 0.3, "CCSD(T)": 0.34}], "agreement": {"margin": 0.05, "all methods": {"on_each_member's_sign": {"agree": 3, "disagree": 0}, "on_each_pair's_order": {"agree": 3, "disagree": 0}}, "PBE0-D3(BJ) against ωB97M-V": {"on_each_member's_sign": {"agree": 3, "disagree": 0}, "on_each_pair's_order": {"agree": 3, "disagree": 0}, "mean_difference": 0.133, "mean_absolute_difference_as_percent_of_the_mean_size": 32.5, "mean_absolute_difference_in_changes_between_members_as_percent_of_their_mean_size": 12.2}, "r²SCAN-D4 against ωB97M-V": {"on_each_member's_sign": {"agree": 3, "disagree": 0}, "on_each_pair's_order": {"agree": 3, "disagree": 0}, "mean_difference": 0.137, "mean_absolute_difference_as_percent_of_the_mean_size": 33.3, "mean_absolute_difference_in_changes_between_members_as_percent_of_their_mean_size": 9.8}, "B2GP-PLYP-D3(BJ) against ωB97M-V": {"on_each_member's_sign": {"agree": 3, "disagree": 0}, "on_each_pair's_order": {"agree": 3, "disagree": 0}, "mean_difference": 0.123, "mean_absolute_difference_as_percent_of_the_mean_size": 30.1, "mean_absolute_difference_in_changes_between_members_as_percent_of_their_mean_size": 4.9}, "CCSD(T) against ωB97M-V": {"on_each_member's_sign": {"agree": 3, "disagree": 0}, "on_each_pair's_order": {"agree": 3, "disagree": 0}, "mean_difference": 0.173, "mean_absolute_difference_as_percent_of_the_mean_size": 42.3, "mean_absolute_difference_in_changes_between_members_as_percent_of_their_mean_size": 2.4}}}, {"quantity": "the peak of the total cross section for ionisation by electrons, in Å²", "methods_and_checks": ["The binary-encounter-Bethe (BEB) model, on PySCF's Hartree–Fock orbitals with its threshold moved to DFT's ionisation energy, or on G₀W₀'s levels from ωB97X-D3(BJ). Both have core potentials beyond Ne. On 1 measured peak cross section of a transition metal's compound, BEB on Hartree–Fock's levels is off by 0.30 Å² (2.0%), but that is too few to judge."], "members": [{"member": "LaMe3", "BEB on Hartree–Fock's levels": 17.0, "BEB on G₀W₀'s levels": 18.2}, {"member": "LaMe2(OH)", "BEB on Hartree–Fock's levels": 14.4, "BEB on G₀W₀'s levels": 16.2}, {"member": "La(OH)3", "BEB on Hartree–Fock's levels": 10.6, "BEB on G₀W₀'s levels": 12.4}], "agreement": {"BEB on G₀W₀'s levels against BEB on Hartree–Fock's levels": {"on_each_member's_sign": {"agree": 3, "disagree": 0}, "on_each_pair's_order": {"agree": 3, "disagree": 0}, "mean_difference": 1.6, "mean_absolute_difference_as_percent_of_the_mean_size": 11.4, "mean_absolute_difference_in_changes_between_members_as_percent_of_their_mean_size": 9.4}}}, {"quantity": "the mean static electronic polarisability, in Å³", "methods_and_checks": ["ωB97M-V without its VV10 term, in PySCF, with all electrons in x2c-TZVPPall and diffuse functions. The polarisability is the electronic part alone, from the dipole in small static fields. The check that follows covers only the members that are marked as within it. On 16 measured polarisabilities (of hydrides, halides, three metallocenes and OsO4), ωB97M-V is off by a mean of 0.31 Å³ (3.6%), which passes the limit of 6% that was set beforehand, as do its trends."], "members": [{"member": "LaMe3", "ωB97M-V": 14.6}, {"member": "LaMe2(OH)", "ωB97M-V": 12.3}, {"member": "La(OH)3", "ωB97M-V": 8.17}]}]}